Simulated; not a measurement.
{"capacitor": "A film of polar (Pca2₁) Hf₀.₅Zr₀.₅O₂ (001), 8 cation planes thick, at the polar bulk's lattice, between Mo(110) electrodes, with 1 O removed for each outermost cation at the top face", "model": "It's a periodic stack at 0 K, which starts as one domain with abrupt, coherent interfaces, though the search may move their outermost anions. One slab of the electrode joins the film's top to the next image's bottom, which shorts the capacitor. The cell's area is 79.2 Å², each plane has 6 of the film's cations, and the electrodes are strained onto it. The alloy is one ordered arrangement, with the same composition in every layer, so its gap can differ from a random alloy's. Unless a change is named, the film starts stoichiometric, with each face ending in half of a plane of O, one for each outermost cation. Polarisation is counted from the cubic fluorite's, with every O kept between its two planes of cations.", "method": "Plane-wave PAW DFT in VASP 6.6.1 at 520 eV, with 2 irreducible k-points, Gaussian smearing of 0.15 eV and no spin. For each face the learned potential PET-MAD proposed structures, from a basin-hopping search of the registry and the outermost atoms' places, at one orientation of the electrode. Where it found several low ones, they were ranked by three DFT steps each, in a film of 6 cation planes whose middle was held as in the bulk. The whole stack's atoms and its third cell vector were then relaxed in r²SCAN+rVV10, with PET-MAD proposing the steps. Every other method is a single point on that structure. A barrier is the distance from the Fermi level to the film's band edge, extrapolated to its outermost cations along the straight line of the electrostatic potential at its middle's atoms, whose slope is the field. In a polar (001) fluorite that line is fitted with a tail from each face, which falls to 31% a plane, so its field is the one that the middle would have without the faces' distortions. r²SCAN+rVV10's edges are those of a crystal that repeats the film's middle, on a Γ-centred mesh and without spin–orbit coupling. Each other method's edges are those, moved by its difference from r²SCAN+rVV10 in the bulk. r²SCAN+rVV10, PBEsol, LDA and RPBE, whose gaps are too small, are each self-consistent in the whole stack, as is TASK, whose gap is wider. The values with HSE06's edges keep r²SCAN+rVV10's potential and Fermi level in the stack. The polarisation is the Berry phase of the crystal that repeats the middle, and the displacement field adds the electrons' response to the film's field, by PBEsol's optical permittivity. A layer's offset is null where it lacks a fifth or more of the bulk's anions. A contact is a pair within 1.2 times the sum of its covalent radii, and isn't a bond where anions lie between two metals.", "known_errors": "These ideal interfaces miss our marks against measured ones, which are rough, oxidised and full of defects. Our 52 barriers with HSE06's edges are a mean of 0.6 eV (28%) off, counting three that we couldn't calculate as wholly wrong, and their changes between electrodes 0.47 eV (94%), with 71% of signs right. In GaN the Fermi level always came out too near the valence band, by up to 1.2 eV. In our own tests, HSE06 in the whole stack differed from its edges alone by a mean of 0.15 eV, and by up to 0.7 (25%). An electrode twice as thick moved two stacks' barriers by up to 0.07 eV (3%), and Quantum ESPRESSO matched VASP's PBEsol barriers to a mean of 0.01 eV (under 1%). The barriers' changes on switching also miss our mark. Eight are a mean of 0.7 eV (130%) from measured ones, which is worse than guessing no change. SrRuO₃'s screening length on BaTiO₃ is 2.1 and 3.4 times two measured ones. An electrode twice as thick moved two stacks' changes by 0.05 eV (14 and 10%). The four built-in voltages that we checked against measurements were a mean of 1.3 V (about 190%) off, and two had the wrong sign. These energies have no measured values to be checked against. Faces of nearly the same energy can have very different barriers, and the search can miss a lower one. Between HfO₂, Hf₀.₅Zr₀.₅O₂ and ZrO₂ on one electrode, beyond the usual shift between those films, 30% of the barriers differed by over 0.25 eV (14% of their mean), and the worst by 2.5 eV, which can reverse the change on switching. So such a difference may come from the face that was found, and not from the film or electrode.", "numerical_checks": {"polarised_upwards": "The relaxation took 10 DFT points, and left a largest force of 0.021 eV/Å. With the faces' tails fitted, r²SCAN+rVV10's voltage across the film, as the top's barrier less the bottom's, is -0.96 V, where a plain line gives -1.01. A single point with spin, repeated with a tighter tolerance as it hadn't settled, ended with no moment over 0.05 µB. A finer k-mesh moves PBEsol's barriers by up to 0.019 eV (0.5% of its gap), and the voltage across the film from -0.813 to -0.837 V (by 3%).", "polarised_downwards": "The relaxation took 6 DFT points, and left a largest force of 0.016 eV/Å. With the faces' tails fitted, r²SCAN+rVV10's voltage across the film, as the top's barrier less the bottom's, is -0.31 V, where a plain line gives -0.16. A single point with spin ended with no moment over 0.05 µB. A finer k-mesh moves PBEsol's barriers by up to 0.017 eV (0.4% of its gap), and the voltage across the film from -0.294 to -0.299 V (by 2%)."}, "the_film's_bulk": {"lattice": "stress-free", "atoms_in_its_cell": 12, "that_cell's_r²SCAN+rVV10_edges_A": [5.245, 5.035, 5.057], "angles_deg": [90.0, 90.0, 90.0], "gaps_eV": {"r²SCAN+rVV10": 4.59, "PBEsol": 4.03, "LDA": 3.97, "RPBE": 4.14, "TASK": 5.33, "HSE06": 5.75}, "the_polar_phase's_r²SCAN+rVV10_polarisation_across_the_film_uC_per_cm2": 54.7, "its_PBEsol_optical_permittivity": 5.22}, "the_electrodes": {"crystal": "bcc Mo", "face": "Mo(110)", "r²SCAN+rVV10_bulk_a_b_c_A": [3.14, 3.14, 3.14], "principal_strains_to_fit_the_film_percent": [2.6, 0.7], "atomic_planes": 5, "atoms_in_its_first_plane": {"Mo": 11}}, "on_switching": {"about": "Each polarity has its own lowest interfaces, so these include any change in their bonding or registry, which a real electrode may not follow. The effective screening length is ε₀ times the barrier's change over the displacement field's, and is negative where that bonding outweighs the imperfect screening.", "the_bottom_electrode": {"electron_barrier_with_the_polarisation_pointing_away_less_towards_it_eV": {"r²SCAN+rVV10": -0.23, "PBEsol": -0.21, "LDA": -0.21, "RPBE": -0.22, "TASK": -0.25, "the_methods_agree_in_sign": "yes", "PBEsol_on_a_finer_k-mesh": -0.2}, "r²SCAN+rVV10_effective_screening_length_A": -0.021}, "the_top_electrode": {"electron_barrier_with_the_polarisation_pointing_away_less_towards_it_eV": {"r²SCAN+rVV10": 0.87, "PBEsol": 0.73, "LDA": 0.7, "RPBE": 0.77, "TASK": 1.06, "the_methods_agree_in_sign": "yes", "PBEsol_on_a_finer_k-mesh": 0.74}, "r²SCAN+rVV10_effective_screening_length_A": 0.079}, "built-in_voltage_as_the_top's_electron_barrier_less_the_bottom's_interpolated_to_no_displacement_field_V": {"r²SCAN+rVV10": -0.69, "PBEsol": -0.6, "LDA": -0.58, "RPBE": -0.62, "TASK": -0.82, "the_methods_agree_in_sign": "yes"}, "mean_of_the_two_electron_barriers_upwards_less_downwards_eV": {"r²SCAN+rVV10": -0.55, "PBEsol": -0.47, "LDA": -0.45, "RPBE": -0.5, "TASK": -0.66, "the_methods_agree_in_sign": "yes"}, "energy_polarised_upwards_less_downwards_J_per_m2": {"r²SCAN+rVV10": 0.31, "PBEsol": 0.25, "LDA": 0.2, "RPBE": 0.33, "the_methods_agree_in_sign": "yes", "PBEsol_on_a_finer_k-mesh": 0.25}, "r²SCAN+rVV10_voltage_on_the_top_electrode_that_would_make_both_equally_stable_to_first_order_V": -0.32}, "what_the_change_does": {"about": "These are against the same capacitor with no change. The changed face was searched afresh, so they include any change in its reconstruction or registry, which can outweigh a small change's own effect. The O goes to O₂ at 0 K, with no zero-point energy or correction of the molecule's binding.", "without_the_change": "It stays polar, with 98% of the bulk's polarisation across its middle.", "polarised_upwards": {"outcome": "It stays polar, with 79% of the bulk's polarisation across its middle.", "shift_of_the_top's_electron_barrier_eV": {"r²SCAN+rVV10": -1.04, "PBEsol": -0.88, "LDA": -0.85, "RPBE": -0.93, "TASK": -1.25, "the_methods_agree_in_sign": "yes"}, "energy_of_the_change_eV_for_each_atom_removed": {"r²SCAN+rVV10": 4.84, "PBEsol": 4.5, "LDA": 4.96, "RPBE": 3.97, "the_methods_agree_in_sign": "yes", "PBEsol_on_a_finer_k-mesh": 4.51}}, "polarised_downwards": {"outcome": "It stays polar, with 104% of the bulk's polarisation across its middle.", "shift_of_the_top's_electron_barrier_eV": {"r²SCAN+rVV10": -0.24, "PBEsol": -0.22, "LDA": -0.22, "RPBE": -0.23, "TASK": -0.28, "the_methods_agree_in_sign": "yes"}, "energy_of_the_change_eV_for_each_atom_removed": {"r²SCAN+rVV10": 4.58, "PBEsol": 4.3, "LDA": 4.79, "RPBE": 3.7, "the_methods_agree_in_sign": "yes", "PBEsol_on_a_finer_k-mesh": 4.31}}}, "polarised_upwards": {"outcome": "It stays polar, with 79% of the bulk's polarisation across its middle.", "between_the_outermost_cation_planes_A": 17.54, "barriers_at_the_bottom_and_top_eV": {"HSE06's edges on r²SCAN+rVV10's line-up": {"for_electrons": [1.83, 0.88], "for_holes": [3.9, 4.86]}, "r²SCAN+rVV10": {"for_electrons": [1.41, 0.45], "for_holes": [3.16, 4.12]}, "PBEsol": {"for_electrons": [1.19, 0.38], "for_holes": [2.81, 3.62]}, "LDA": {"for_electrons": [1.14, 0.35], "for_holes": [2.82, 3.6]}, "RPBE": {"for_electrons": [1.25, 0.39], "for_holes": [2.87, 3.72]}, "TASK": {"for_electrons": [1.7, 0.55], "for_holes": [3.6, 4.75]}, "PBEsol_on_a_finer_k-mesh": {"for_electrons": [1.21, 0.38], "for_holes": [2.79, 3.63]}}, "upward_field_in_the_film_MV_per_cm": {"r²SCAN+rVV10": -5.5, "PBEsol": -4.6, "LDA": -4.5, "RPBE": -4.9, "TASK": -6.6}, "r²SCAN+rVV10_in_the_middle": {"upward_polarisation_of_its_structure_at_no_field_uC_per_cm2": 43.4, "upward_displacement_field_uC_per_cm2": 40.9, "strain_across_the_film_percent": 0.3}, "r²SCAN+rVV10_cation_planes_from_the_bottom": {"height_A": [0.0, 2.5, 5.04, 7.58, 10.12, 12.66, 15.22, 17.54], "cations'_offset_above_their_layer's_anions_A": [null, 0.22, 0.24, 0.24, 0.24, 0.23, 0.22, null], "that_offset_in_the_bulk_A": [0.29, 0.29, 0.29, 0.29, 0.29, 0.29, 0.29, 0.29], "states_at_the_Fermi_level_per_eV_and_cation": [0.11, 0.0079, 0.00048, 8.7e-05, 0.00055, 0.0079, 0.059, 0.37], "nearest_phase_of_each_pair_of_neighbouring_layers": ["polar upwards", "polar upwards", "polar upwards", "polar upwards", "polar upwards", "polar upwards", "polar upwards, but distorted"], "cations'_mean_Bader_charge_e": [2.42, 2.67, 2.67, 2.67, 2.67, 2.67, 2.64, 1.86]}, "r²SCAN+rVV10_interfaces": {"bottom": {"outermost_cations_to_the_electrode's_first_plane_A": 2.75, "that_plane's_buckling_A": 0.29, "outermost_non-metals'_heights_beyond_those_cations_A": {"O": [1.09, 1.13, 1.17, 1.3, 1.31, 1.44]}, "contacts_from_the_film_to_the_electrode": [{"pair": "O–Mo", "per_nm2": 18.9, "shortest_and_mean_A": [2.08, 2.19]}, {"pair": "Zr–Mo", "per_nm2": 13.9, "shortest_and_mean_A": [2.92, 3.37]}, {"pair": "Hf–Mo", "per_nm2": 13.9, "shortest_and_mean_A": [2.92, 3.43]}], "Bader_charge_of_the_electrode's_nearer_half_e_per_nm2": 2.86, "outermost_non-metals'_mean_Bader_charges_e": {"O": -1.25}, "search": "PET-MAD relaxed 192 structures, and DFT tried 4. In J/m² over the chosen one they had 0.00, 0.04, 0.14, 0.15 in r²SCAN+rVV10, roughly, and 0.00, 0.05, 0.10, 0.11 on PET-MAD."}, "top": {"outermost_cations_to_the_electrode's_first_plane_A": 2.4, "that_plane's_buckling_A": 0.29, "contacts_from_the_film_to_the_electrode": [{"pair": "Zr–Mo", "per_nm2": 16.4, "shortest_and_mean_A": [2.61, 3.17]}, {"pair": "Hf–Mo", "per_nm2": 13.9, "shortest_and_mean_A": [2.81, 3.13]}], "the_film_is_reconstructed_here": "Its atoms under the outermost cations lie up to 0.7 Å from the bulk's sites.", "Bader_charge_of_the_electrode's_nearer_half_e_per_nm2": -4.81, "search": "Of 192 structures relaxed on PET-MAD, no other was distinct and low enough to try in DFT."}}, "r²SCAN+rVV10_structure": {"formula": "O90Hf24Zr24Mo55", "cell_A": [[5.245, 0.0, 0.0], [0.005, 15.105, 0.0], [-1.719, -2.984, 31.376]], "only_these_atoms_are_printed": "those from 0.7 Å inside the outermost cations' planes to 3.7 Å outside", "atoms_x_y_z_A": "Mo 3.46 13.19 -2.90; Mo 0.72 14.70 -2.90; Mo 2.16 6.39 -2.87; Mo 4.96 5.06 -2.81; Mo 3.92 10.64 -2.81; Mo 2.46 3.56 -2.70; Mo 1.02 11.90 -2.69; Mo 1.57 9.35 -2.68; Mo 3.05 0.83 -2.64; Mo 4.40 7.70 -2.64; Mo 5.22 2.16 -2.61; O 1.39 5.03 -1.44; O 4.18 3.74 -1.31; O 3.43 9.21 -1.30; O 0.76 13.47 -1.17; O 3.35 14.35 -1.13; O 0.68 8.35 -1.09; Hf 5.11 15.02 -0.05; Zr 2.48 12.72 -0.04; Zr 2.50 7.67 -0.03; Hf 5.13 10.03 -0.01; Zr 2.65 2.55 0.02; Hf 5.18 5.03 0.10; O 0.88 1.58 0.68; Hf 5.13 12.55 17.48; Hf 5.12 7.56 17.49; Hf 4.97 2.39 17.50; Zr 2.60 10.09 17.57; Zr 2.41 0.10 17.58; Zr 2.30 5.21 17.59; Mo 2.24 7.55 19.81; Mo 3.20 2.07 19.88; Mo 0.83 0.72 19.88; Mo 4.49 9.02 19.89; Mo 5.24 6.11 19.89; Mo 1.32 13.07 19.92; Mo 3.74 14.42 19.94; Mo 4.06 11.74 19.97; Mo 1.59 10.39 20.00; Mo 0.40 3.41 20.04; Mo 2.86 4.76 20.10"}}, "polarised_downwards": {"outcome": "It stays polar, with 104% of the bulk's polarisation across its middle.", "between_the_outermost_cation_planes_A": 17.59, "barriers_at_the_bottom_and_top_eV": {"HSE06's edges on r²SCAN+rVV10's line-up": {"for_electrons": [2.06, 1.75], "for_holes": [3.7, 4.02]}, "r²SCAN+rVV10": {"for_electrons": [1.64, 1.33], "for_holes": [2.97, 3.28]}, "PBEsol": {"for_electrons": [1.4, 1.11], "for_holes": [2.64, 2.93]}, "LDA": {"for_electrons": [1.35, 1.05], "for_holes": [2.64, 2.94]}, "RPBE": {"for_electrons": [1.47, 1.17], "for_holes": [2.69, 2.99]}, "TASK": {"for_electrons": [1.95, 1.61], "for_holes": [3.39, 3.73]}, "PBEsol_on_a_finer_k-mesh": {"for_electrons": [1.42, 1.12], "for_holes": [2.62, 2.92]}}, "upward_field_in_the_film_MV_per_cm": {"r²SCAN+rVV10": -1.8, "PBEsol": -1.7, "LDA": -1.7, "RPBE": -1.7, "TASK": -2.0}, "r²SCAN+rVV10_in_the_middle": {"upward_polarisation_of_its_structure_at_no_field_uC_per_cm2": -56.7, "upward_displacement_field_uC_per_cm2": -57.6, "strain_across_the_film_percent": -0.1}, "r²SCAN+rVV10_cation_planes_from_the_bottom": {"height_A": [0.0, 2.5, 5.02, 7.54, 10.07, 12.6, 15.13, 17.59], "cations'_offset_above_their_layer's_anions_A": [null, -0.3, -0.3, -0.3, -0.3, -0.3, -0.29, null], "that_offset_in_the_bulk_A": [-0.29, -0.29, -0.29, -0.29, -0.29, -0.29, -0.29, -0.29], "states_at_the_Fermi_level_per_eV_and_cation": [0.15, 0.0077, 0.00059, 4.9e-05, 9.8e-05, 0.0014, 0.016, 0.27], "cations'_mean_Bader_charge_e": [2.26, 2.66, 2.67, 2.67, 2.67, 2.67, 2.66, 2.12]}, "r²SCAN+rVV10_interfaces": {"bottom": {"outermost_cations_to_the_electrode's_first_plane_A": 2.55, "that_plane's_buckling_A": 0.35, "outermost_non-metals'_heights_beyond_those_cations_A": {"O": [0.25, 0.34, 0.46, 0.78, 0.82, 1.13]}, "contacts_from_the_film_to_the_electrode": [{"pair": "O–Mo", "per_nm2": 11.4, "shortest_and_mean_A": [2.11, 2.18]}, {"pair": "Zr–Mo", "per_nm2": 13.9, "shortest_and_mean_A": [2.8, 3.18]}, {"pair": "Hf–Mo", "per_nm2": 13.9, "shortest_and_mean_A": [2.8, 3.25]}], "Bader_charge_of_the_electrode's_nearer_half_e_per_nm2": 0.32, "outermost_non-metals'_mean_Bader_charges_e": {"O": -1.26}, "search": "PET-MAD relaxed 192 structures, and DFT tried 4. In J/m² over the chosen one they had 0.17, 0.00, 0.04, 0.03 in r²SCAN+rVV10, roughly, and -0.03, 0.00, 0.01, 0.01 on PET-MAD."}, "top": {"outermost_cations_to_the_electrode's_first_plane_A": 2.6, "that_plane's_buckling_A": 0.13, "contacts_from_the_film_to_the_electrode": [{"pair": "Hf–Mo", "per_nm2": 16.4, "shortest_and_mean_A": [2.76, 3.38]}, {"pair": "Zr–Mo", "per_nm2": 15.1, "shortest_and_mean_A": [2.79, 3.33]}], "Bader_charge_of_the_electrode's_nearer_half_e_per_nm2": -3.62, "search": "Of 192 structures relaxed on PET-MAD, no other was distinct and low enough to try in DFT."}}, "r²SCAN+rVV10_structure": {"formula": "Hf24Zr24O90Mo55", "cell_A": [[5.245, 0.0, 0.0], [0.005, 15.105, 0.0], [-0.532, -3.643, 31.404]], "only_these_atoms_are_printed": "those from 0.7 Å inside the outermost cations' planes to 3.7 Å outside", "atoms_x_y_z_A": "Mo 2.75 0.57 -2.74; Mo 5.17 1.97 -2.74; Mo 0.86 11.57 -2.58; Mo 1.19 8.81 -2.56; Mo 3.78 10.20 -2.56; Mo 1.51 6.10 -2.56; Mo 2.16 3.31 -2.55; Mo 3.89 7.45 -2.53; Mo 0.46 14.30 -2.45; Mo 4.50 4.78 -2.44; Mo 3.17 12.84 -2.39; O 4.04 1.04 -1.13; O 3.75 8.80 -0.82; O 3.46 3.60 -0.78; O 1.10 9.00 -0.46; O 0.62 14.34 -0.34; O 3.20 13.19 -0.25; Zr 2.49 10.35 -0.08; Zr 2.52 5.26 -0.07; Hf 5.18 7.47 -0.04; Hf 5.12 12.51 0.01; Zr 2.51 15.07 0.06; Hf 4.99 2.44 0.12; O 4.52 13.58 16.90; O 4.54 8.50 16.90; O 1.86 14.27 16.93; O 1.92 9.24 16.95; Hf 0.20 10.15 17.57; Hf 0.15 5.09 17.57; Zr 2.80 12.63 17.59; Zr 2.81 7.54 17.60; Zr 2.77 2.53 17.61; Hf 0.14 0.14 17.62; Mo 0.21 7.92 20.13; Mo 1.73 14.80 20.14; Mo 1.20 2.42 20.15; Mo 4.09 1.07 20.16; Mo 2.55 9.35 20.17; Mo 3.18 6.51 20.20; Mo 4.56 13.43 20.20; Mo 3.66 3.78 20.22; Mo 2.08 12.06 20.23; Mo 4.94 10.69 20.23; Mo 0.82 5.15 20.26"}}, "run_times": ["r²SCAN+rVV10 relaxation of the film's bulk crystal in VASP (12 atoms): 974 s on 32 vCPUs (AMD EPYC).", "r²SCAN+rVV10, PBEsol, LDA, RPBE, TASK band edges of the film's bulk crystal in VASP (12 atoms): 110 s on 32 vCPUs (AMD EPYC).", "HSE06 band edges of the film's bulk crystal in VASP (12 atoms): 2,856 s on 32 vCPUs (AMD EPYC).", "r²SCAN+rVV10 Berry phases and PBEsol optical permittivity of the film's bulk crystal in VASP (12 atoms): 1,084 s on 32 vCPUs (AMD EPYC).", "r²SCAN+rVV10 relaxation of an electrode's bulk crystal in VASP (2 atoms): 164 s on 16 vCPUs (AMD EPYC).", "r²SCAN+rVV10 relaxation and single points of a molecule in VASP (2 atoms): 313 s on 16 vCPUs (AMD EPYC).", "search for an interface's structure with the learned potential PET-MAD, 4 runs (121 to 127 atoms): 408 to 1,125 s each on 32 vCPUs (AMD EPYC, Intel Xeon).", "first relaxation of a capacitor with the learned potential PET-MAD, 10 runs (163 to 199 atoms): 20 to 32 s each on 8 vCPUs (AMD EPYC).", "r²SCAN+rVV10 relaxation of a capacitor in VASP, with steps from PET-MAD, 11 runs (163 to 199 atoms): 1,521 to 6,710 s each on 32 vCPUs (AMD EPYC, Intel Xeon).", "r²SCAN+rVV10 single point of a capacitor in VASP, with Bader charges by critic2, 3 runs (193 to 199 atoms): 1,317 to 2,092 s each on 32 vCPUs (Intel Xeon).", "PBEsol, LDA, RPBE single points of a capacitor in VASP, 3 runs (193 to 199 atoms): 899 to 2,461 s each on 32 vCPUs (AMD EPYC, Intel Xeon).", "PBEsol single point of a capacitor in VASP, 3 runs (193 to 199 atoms): 1,250 to 1,871 s each on 32 vCPUs (AMD EPYC).", "r²SCAN+rVV10 single point of a capacitor with spin in VASP, 3 runs (193 to 199 atoms): 3,229 to 4,545 s each on 32 vCPUs (AMD EPYC).", "tighter r²SCAN+rVV10 single point of a capacitor with spin in VASP (193 atoms): 5,677 s on 32 vCPUs (Intel Xeon).", "TASK single point of a capacitor in VASP, 3 runs (193 to 199 atoms): 2,792 to 3,654 s each on 32 vCPUs (AMD EPYC).", "r²SCAN+rVV10 band edges and Berry phase of a crystal that repeats the film's middle in VASP, 3 runs (12 atoms): 71 to 83 s each on 32 vCPUs (AMD EPYC)."]}